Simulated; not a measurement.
{"formula": "TiAu8Zn2", "space_group": "C2/m", "property": "band gap", "method": {"name": "HSE06, without phonons or spin–orbit coupling", "program": "dft", "known_error": "In our tests HSE06 closed several narrow gaps, of up to 0.3 eV, and an optical one of 0.75 eV. A zero can also be false where the real crystal has a lower symmetry."}, "caution": "The crystal's structure or ground state is in some doubt; see the notes after the results.", "values": {"band_gap_eV": 0.0, "sizes_of_the_largest_moments_within_atomic_spheres_μB": {"Ti": 0.92}}, "structure": {"cell": {"a": 14.489, "b": 3.986, "c": 6.667, "beta": 107.5}, "sites": [["Ti", "2a", 0, 0, 0], ["Au", "4i", 0.1056, 0, 0.4549], ["Au", "4i", 0.1773, 0, 0.9078], ["Au", "4i", 0.3593, 0, 0.8101], ["Au", "4i", 0.4595, 0, 0.2702], ["Zn", "4i", 0.2773, 0, 0.3444]], "relaxed_in": "r²SCAN", "starting_structure": "a calculated one from the Alexandria database"}, "ground_state": {"method": "r²SCAN", "program": "dft", "energy_above_hull_meV_per_atom": 31, "band_gap_eV": 0.0, "band_gap_with_spin_orbit_eV": 0.0, "magnetic_order": "antiferromagnetic", "kind_of_order_is_decided_in_this_method": false}, "notes_on_the_results": {"notes": ["The remaining notes are on the crystal's structure and ground state.", "The magnetic order is undecided, since the lowest states are too close to rank with confidence. DFT often gives a metal weak moments that the real one lacks, so this one's may not be real.", "Spin–orbit coupling takes the ground state's largest spin moment from 0.48 to 0.30 μB."]}, "run_times": {"this_property": ["HSE06 single point with band energies (22 atoms, 48 k-points, bands at 12 k-points, spin-polarised): 6.0 min on 32 vCPUs (AMD EPYC).", "HSE06 single point (22 atoms, 48 k-points, spin-polarised): 4.0 min on 32 vCPUs (AMD EPYC).", "Together these used 5.3 vCPU-hours."]}}